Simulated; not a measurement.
{"formula": "Ag2SnTeSe2", "space_group": "Cmc2_1", "property": "band gap", "method": {"name": "HSE06, without phonons or spin–orbit coupling, but for the values that name the coupling", "program": "dft", "known_error": "In our tests on 80 compounds of Cu or Ag, HSE06 missed the measured gap by 0.35 eV on average, and was usually too narrow."}, "notes": ["The change that spin–orbit coupling makes to the gap is from HSE06 made self-consistent with it.", "The remaining notes are on the crystal's structure and ground state.", "The ground state's two gaps alone don't show whether spin–orbit coupling has inverted the bands."], "structure": {"cell": {"a": 12.781, "b": 7.557, "c": 7.246}, "sites": [["Ag", "8b", 0.1724, 0.1549, 0], ["Sn", "4a", 0, 0.3161, 0.4534], ["Te", "4a", 0, 0.3271, 0.8446], ["Se", "8b", 0.1682, 0.1672, 0.3611]], "relaxed_in": "r²SCAN+rVV10", "starting_structure": "a calculated one from the Alexandria database"}, "values": {"band_gap_eV": 0.75, "gap_type": "direct", "valence_top_at": "Γ", "conduction_bottom_at": "Γ", "least_direct_gap_eV": 0.75, "band_gap_with_spin_orbit_eV": 0.62, "least_direct_gap_with_spin_orbit_eV": 0.62}, "ground_state": {"method": "r²SCAN+rVV10", "program": "dft", "energy_above_hull_meV_per_atom": 61, "band_gap_eV": 0.24, "band_gap_with_spin_orbit_eV": 0.15, "magnetic_order": "none"}, "run_times": {"this_property": ["HSE06 single point with band energies, 4 runs (12 atoms): from 32 s (3×3×3 k-mesh, bands at 5 k-points) to 98 s (60 k-points, bands at 5 k-points) on 16 vCPUs (AMD EPYC), summing to 3.8 min.", "HSE06 single point, 2 runs (12 atoms): 83 s (3×3×3 k-mesh) and 1.8 min (60 k-points) on 16 vCPUs (AMD EPYC).", "HSE06+SOC single point (12 atoms, 3×3×3 k-mesh): 85 s on 32 vCPUs (AMD EPYC).", "HSE06+SOC single point with band energies (12 atoms, 3×3×3 k-mesh, bands at 5 k-points): 5.6 min on 16 vCPUs (AMD EPYC).", "Together these used 4.1 vCPU-hours."]}}